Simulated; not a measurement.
{"formula": "Zr2Co2Si", "space_group": "C2/c", "property": "magnetic ground state among collinear orders", "method": {"name": "r²SCAN", "program": "dft", "known_error": "On metals of V to Ni other than oxides and halides in our tests, it told rightly whether a magnet has a net moment or is an antiferromagnet in 82 of 96, made strong magnets' net moments 14% too large on average, and gave moments to 13 of 22 that have no magnetic order. Its competing phases and elements may have used any of our builds. Put on one zero, their energies agreed within 0.13 meV per atom in nine of ten, but about one magnetic run in fifty ended in another state."}, "notes": ["r²SCAN puts the magnetic metals Cr, Fe and Co too low in energy beside many of their compounds, so one that has been made can seem unstable, most of all where that element is among its competing phases."], "values": {"magnetic_order": "none", "kind_of_order_is_decided_in_this_method": true, "net_moment_μB_per_formula_unit": 0.0}, "structure": {"cell": {"a": 8.816, "b": 5.017, "c": 7.071, "beta": 103.36}, "sites": [["Zr", "8f", 0.1484, 0.1405, 0.1479], ["Co", "8f", 0.1333, 0.3642, 0.5046], ["Si", "4e", 0, 0.6387, 0.25]], "relaxed_in": "r²SCAN", "starting_structure": "a calculated one from the Alexandria database"}, "ground_state": {"method": "r²SCAN", "program": "dft", "energy_above_hull_meV_per_atom": 105}, "notes_on_the_results": {"notes": ["No lower state came from starting with parallel or opposed spins."]}}